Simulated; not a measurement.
{"formula": "Li7(NH)3(NH2)", "space_group": "Pna2_1", "property": "orbital make-up of the electronic states", "method": {"name": "r²SCAN, with Löwdin's projections of the states", "program": "our DFT code", "known_error": "In our tests on 61 crystals, our DFT code and VASP agreed within 0.05 eV on a centre and 1 point on a share nine times in ten, but another choice of orbitals often changes a share by 10 to 60% of itself, and typically moves a centre by 0.1 eV, or by 0.3 for an early metal's d and 0.7 for a metal's p."}, "notes": ["Our DFT code projects the states on free atoms' orbitals, made orthogonal by Löwdin's method, and our own script averages over energy, so counts and shares are approximate.", "A shell's centre is the mean energy of the middle 80% of its filled states, over all its element's atoms, and its marks are the means around their 10% and 90% points. Its count includes its share of the bonds, so a formally empty shell has one too.", "What a shell has below the lowest energy that is counted, as in the 2s bands of N, O and F, is left out, so its count can be short.", "Energies are from the valence-band top, and states are counted down to −12 eV. A shell may have gaps between its marks, so its centre is a mean and needn't be a level. Weight in a distant band can pull a mark far out, and the centre too.", "The shares of the highest filled and the lowest empty state are means over any states that are degenerate with them. Those within 0.3 eV can differ, since a flatter band nearby can outweigh that state.", "The remaining notes are on the crystal's structure and ground state.", "The gap in r²SCAN is typically 20 to 30% too narrow, by our tests."], "caution": "Some of these results are doubtful; see the notes after them.", "values": {"filled_shells": {"N 2p": {"electrons_per_atom": 4.7, "centre_eV": -2.06, "lower_mark_eV": -5.5, "upper_mark_eV": -0.3}, "H 1s": {"electrons_per_atom": 0.4, "centre_eV": -5.53, "lower_mark_eV": -7.6, "upper_mark_eV": -3.8}}, "shares_within_0.3_eV_of_the_valence_band_top_percent": {"N 2p": 95, "the rest": 5}, "shares_within_0.3_eV_of_the_conduction_band_bottom_percent": {"H 1s": 15, "N 2p": 12, "the rest": 73}, "shares_of_the_highest_filled_state_percent": {"N 2p": 96, "the rest": 4}, "shares_of_the_lowest_empty_state_percent": {"H 1s": 15, "N 2p": 8, "the rest": 77}}, "structure": {"cell": {"a": 7.003, "b": 10.315, "c": 7.087}, "sites": [["Li", "4a", -0.0058, 0.1186, 0], ["Li", "4a", -0.0034, 0.8948, 0.0691], ["Li", "4a", 0.0162, 0.6282, 0.5228], ["Li", "4a", 0.1931, 0.9098, 0.7795], ["Li", "4a", 0.2239, 0.0909, 0.2843], ["Li", "4a", 0.2393, 0.3625, 0.7968], ["Li", "4a", 0.247, 0.6362, 0.2909], ["N", "4a", -0.0054, 0.7667, 0.7632], ["N", "4a", 0.0036, 0.7575, 0.29], ["N", "4a", 0.2418, 0.9894, 0.5293], ["N", "4a", 0.232, 0.0102, 0.0256], ["H", "4a", -0.0028, 0.2935, 0.6653], ["H", "4a", 0.0009, 0.707, 0.8777], ["H", "4a", 0.1308, 0.2608, 0.2003], ["H", "4a", 0.1367, 0.5435, 0.0481], ["H", "4a", 0.1551, 0.4465, 0.5287]], "relaxed_in": "r²SCAN", "starting_structure": "a calculated one from the Materials Project"}, "ground_state": {"method": "r²SCAN", "program": "our DFT code", "energy_above_hull_meV_per_atom": 6, "magnetic_order": "none"}, "notes_on_the_results": {"notes": ["The rest of the states lies in shells that aren't named, such as most elements' outer s, or in no orbital, as between the atoms. At the conduction-band bottom it is so large that the named shells are a poor description. Most metals' empty p shells aren't projected on, so their neighbours' counts and shares take in part of that weight."]}, "run_times": {"this_property": ["Our DFT code, r²SCAN single point with density of states (64 atoms, 48 k-points, 384-point k-mesh for the density of states): 3.8 min on 16 vCPUs (Intel Xeon)."]}}